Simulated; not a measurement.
{"material": "Ruddlesden–Popper Sr₅Ti₄O₁₃, as a (001) film at −2% biaxial strain", "wanted": "its permittivity, soft modes and gap, as a capacitor's dielectric", "series": ["Ruddlesden–Popper Sr₅Ti₄O₁₃, as a (001) film under biaxial strain: the strain changes", "Ruddlesden–Popper Srₙ₊₁TiₙO₃ₙ₊₁, as a (001) film at −2% biaxial strain: n changes"], "method": "Plane-wave PAW DFT in VASP 6.6.1 (a patched build, r10), at 0 K and without spin, in a neutral periodic cell, Sr₁₀Ti₈O₂₆. It has a cutoff of 600 eV, mostly the GW potentials, a correction for Pulay stress, and 16 k-points, moved a quarter of a step off Γ. The learned potential PET-MAD searched for distortions from 33 shaken starts, and PBEsol relaxed its lowest minimum. Each functional relaxed the atoms and the lattice itself, and went on downhill wherever a vibration at Γ was unstable, alone or with a strain, whose stiffness was taken from the learned potential. So only distortions with this cell's period were tried. The film is a bulk cell with no surfaces, which can stretch and shear out of its plane. Its strain is counted from the stress-free cell's lattice in the same functional, made tetragonal at its own volume, and is positive in tension. Force constants are by central differences: along all 129 directions in PBEsol, and along the soft and polar ones (24 in r²SCAN+rVV10 and 25 in the LDA) in the others, with PBEsol's between the rest. Optical permittivities and Born charges are by perturbation theory, which VASP doesn't have for meta-GGAs. So each permittivity that is labelled r²SCAN+rVV10 has that functional's structure and forces, but PBEsol's optical part and Born charges on that structure. For fields of 1 MV/cm, the atoms are relaxed at fixed strain under the field's forces on their zero-field Born charges, with the symmetry that the field leaves. Gaps are on a finer mesh through Γ. A hybrid's is for the r²SCAN+rVV10 structure, as PBEsol's gap there plus the hybrid's change from it on a coarse mesh. The dielectric-dependent hybrid is PBE0 with its share of exact exchange set to 1 over PBEsol's mean optical permittivity there.", "definitions": "Permittivities are relative and at fixed strain, for one domain with classical ions at 0 K, and have no part from moving walls, hopping defects or carriers. a, b and c are the conventional axes of the ideal Ruddlesden–Popper structure, as this cell deforms them. Where it shears them, values along a, b and c are along the three perpendicular directions that lie nearest to them. A mean is a third of the trace. A numerical range is for every force constant being 0.1 eV/Å² stiffer or softer, and a permittivity is given as over a value where a direction that carries a dipole is too flat to resolve. The permittivity between two fields is the change in electric displacement over the change in field, each applied to the relaxed cell. An axis's soft mode is the lowest transverse vibration that gives at least a tenth of the ions' permittivity along it, or else the one that gives most. Where several give about a tenth, a slight change in the forces can change which that is. Even with no strain, a film's plane can split equal vibrations, and so their share. A negative frequency is an imaginary one. A polar distortion is one that allows a polarisation which the ions on their ideal sites wouldn't, and may be only a dopant's off-centring. Shifts are from the nearest ideal sites, less the anions' mean shift. Their polarisation has no part from the electrons, and includes that of the atoms that move around a dopant or vacancy, which isn't ferroelectricity. Space groups hold within 0.012 Å, and coordinations are Hoppe's effective ones. A cell's framework is the bonds of the cations on Ti's sites, up to 1.3 times each one's mean length. The cell counts as its phase while it keeps most of the ideal framework's bonds, gains few others, and keeps roughly its shape, so it may be tilted, distorted, or rebuilt around a dopant.", "known_errors": ["Against measurements, where the first method is judged by marks that were set beforehand. In these checks alone, a cell with any polar distortion counts as having a 1/ε of 0, since none of the measured crystals is ferroelectric.", "1/ε of titanates and KTaO₃ at room temperature, in r²SCAN+rVV10, PBEsol and the LDA: 5 values are off by a mean 46%, 61% and 32%, or with signs −43%, −61% and −12% (mark 20%). That misses. Scored again afterwards, with each polar cell's own permittivity: 5 values are off by a mean 36%, 42% and 32%, or with signs −33%, −41% and −12%.", "1/ε of rutile, titanates and BaZrO₃ under 50 K, in r²SCAN+rVV10, PBEsol and the LDA: 6 values are off by a mean 32%, 49% and 31%, or with signs −27%, −49% and −2.7% (mark 20%). That misses.", "1/ε between undoped oxides or their axes, in r²SCAN+rVV10, PBEsol and the LDA: 20 changes are off by 23%, 24% and 26% of their mean size (mark 50%); the sign is right in 20, 20 and 20 of 20 (mark 80%). That passes. Scored again afterwards, with each polar cell's own permittivity: 20 changes are off by 24%, 26% and 26% of their mean size; the sign is right in 20, 19 and 20 of 20.", "Whether a crystal, alloy or strained film is ferroelectric when cold, in r²SCAN+rVV10, PBEsol and the LDA: it's right in 17, 15 and 17 of 19 (mark 80%). That passes.", "Anatase's soft mode under strain, with no measurement on strained rutile, in r²SCAN+rVV10, PBEsol and the LDA: 3 changes are off by 113%, 121% and 62% of their mean size (mark 50%); the sign is right in 3, 3 and 3 of 3 (mark 100%). That misses.", "SrTiO₃'s permittivity between ±1 MV/cm at room temperature, from a fit that is probably extrapolated, and which of two directions in rutile a field lowers more, in r²SCAN+rVV10, PBEsol and the LDA: 1 value is off by 39%, 54% and 17%, or with signs 39%, 54% and 17% (mark 30%); the sign is right in 1, 1 and 1 of 1 (mark 100%). That misses.", "Undoped oxides' soft modes at room temperature, in r²SCAN+rVV10, PBEsol and the LDA: 11 values are off by a mean 17%, 27% and 15%, or with signs −14%, −27% and −9% (mark 15%). That misses.", "Lattice constants from rutile to RuO₂, IrO₂ and SnO₂, in r²SCAN+rVV10, PBEsol and the LDA: 6 changes are off by 10%, 17% and 16% of their mean size (mark 20%); the sign is right in 6, 6 and 6 of 6 (mark 100%). That passes.", "Undoped oxides' lattice constants at room temperature, in r²SCAN+rVV10, PBEsol and the LDA: 12 values are off by a mean 0.2%, 0.3% and 1.2%, or with signs −0.2%, −0.3% and −1.2% (mark 0.5%). That passes.", "Undoped oxides' optical permittivity, which for the first method is PBEsol's on its structure, in r²SCAN+rVV10, PBEsol and the LDA: 7 values are off by a mean 15%, 16% and 15%, or with signs 15%, 16% and 15% (mark 10%). That misses.", "Undoped oxides' gaps, mostly optical ones, in HSE06, the dielectric-dependent hybrid, r²SCAN+rVV10, PBEsol and the LDA: 18 values are off by a mean 8%, 6%, 29%, 42% and 40%, or with signs −2.6%, 3.0%, −29%, −42% and −40% (mark 10%); 11 changes are off by 38%, 20%, 38%, 48% and 43% of their mean size (mark 50%); the sign is right in 10, 11, 10, 9 and 10 of 11 (mark 80%). That passes.", "A ferroelectric cell's permittivity is that of one frozen domain. So a dopant or strain that makes it more polar can lower it here, and yet raise it at room temperature, by bringing the Curie point nearer. No such permittivity has a check against measurements.", "A finer k-mesh moved a soft mode's force constant by up to 0.1 eV/Å² in rutile, anatase and SrTiO₃, which is about 3% of a permittivity of 100, and 30% of one of 1,000. Equivalent axes can differ by as much. Four cases were repeated whole on finer meshes, which moved their gaps by under 1%.", "In the first 63 repeats in Quantum ESPRESSO, with other potentials, PBEsol's 1/ε differed by a median 3%. Soft crystals differed more: KTaO₃'s permittivity was about 330 here and 2,500 there, and BaO's 109 and 75.", "The learned potential slightly favours polar forms. Of the first 135 cells that were searched again from another seed, two ended lower, by 1 and 4 meV per formula unit. "], "static_permittivity_normal_to_the_film": {"r²SCAN+rVV10": 72.9, "PBEsol": 79.3, "LDA": 61.9}, "static_permittivity_along_a_b_c": {"r²SCAN+rVV10": [89.4, 89.4, 72.9], "PBEsol": [108, 108, 79.3], "LDA": [79.8, 79.8, 61.9]}, "mean_static_permittivity": {"r²SCAN+rVV10": 83.9, "PBEsol": 98.4, "LDA": 73.8}, "optical_permittivity_along_a_b_c": {"PBEsol on the r²SCAN+rVV10 structure": [5.92, 5.92, 5.6], "PBEsol": [5.92, 5.92, 5.61], "LDA": [5.94, 5.94, 5.63]}, "normal to the film": {"static_permittivity's_numerical_range": {"r²SCAN+rVV10": [70.5, 75.6], "PBEsol": [76.4, 82.5], "LDA": [60.3, 63.7]}, "permittivity_between_fields_of_±1_MV_per_cm": {"r²SCAN+rVV10": 71.2, "PBEsol": 76.9, "LDA": 61.3}, "polarisation_gained_in_each_field_uC_per_cm2": {"r²SCAN+rVV10": [6.22, 6.22], "PBEsol": [6.72, 6.72], "LDA": [5.34, 5.34]}, "energy_stored_in_each_field_J_per_cm3": {"r²SCAN+rVV10": [3.07, 3.07], "PBEsol": [3.3, 3.3], "LDA": [2.64, 2.64]}}, "soft_mode_along_a_b_c_per_cm": {"r²SCAN+rVV10": [137, 137, 178], "PBEsol": [124, 124, 89], "LDA": [137, 137, 195]}, "its_share_of_the_ions'_permittivity": {"r²SCAN+rVV10": [0.17, 0.17, 0.76], "PBEsol": [0.28, 0.28, 0.11], "LDA": [0.18, 0.18, 0.79]}, "the_cell's_lowest_and_highest_optical_vibration_per_cm": {"PBEsol": [63, 855]}, "gap_eV": {"r²SCAN+rVV10": 2.42, "PBEsol": 2.05, "LDA": 2.09, "HSE06": 3.57, "dielectric-dependent hybrid": 3.58}, "dielectric-dependent_hybrid's_share_of_exact_exchange": 0.172, "space_group": {"r²SCAN+rVV10": "Ccce", "PBEsol": "Ccce", "LDA": "Ccce"}, "a_b_c_A": {"r²SCAN+rVV10": [3.815, 3.815, 36.449], "PBEsol": [3.808, 3.808, 36.409], "LDA": [3.771, 3.771, 36.113]}, "angles_deg": {"r²SCAN+rVV10": [90.0, 90.0, 90.0], "PBEsol": [90.0, 90.0, 90.0], "LDA": [90.0, 90.0, 90.0]}, "volume_per_formula_unit_A3": {"r²SCAN+rVV10": 265.23, "PBEsol": 263.99, "LDA": 256.76}, "mean_polar_shift_of_Ti_along_a_b_c_A": {"r²SCAN+rVV10": [0.0, 0.0, 0.0], "PBEsol": [0.0, 0.0, 0.0], "LDA": [0.0, 0.0, 0.0]}, "mean_angle_at_the_anions_that_join_octahedra_deg": {"r²SCAN+rVV10": 172.2, "PBEsol": 170.5, "LDA": 169.5}, "as_a_film": {"normal_along_a_b_c": [0.0, 0.0, 1.0], "mean_stress_in_the_plane_GPa": {"r²SCAN+rVV10": -6.8, "PBEsol": -6.2, "LDA": -6.6}, "energy_over_the_stress-free_cell_meV_per_formula_unit": {"r²SCAN+rVV10": 226.5, "PBEsol": 210.7, "LDA": 220.4}}, "what_explains_them_in_r²SCAN+rVV10": {"by_element": {"Sr": {"mean_bond_A": 2.678, "shortest_bond_A": 2.493, "coordination": 10.2, "largest_shift_A": 0.04, "mean_PBEsol_born_charge_along_a_b_c_e": [2.47, 2.47, 2.66]}, "Ti": {"mean_bond_A": 1.937, "shortest_bond_A": 1.911, "coordination": 5.9, "largest_shift_A": 0.05, "mean_PBEsol_born_charge_along_a_b_c_e": [7.33, 7.33, 6.11]}, "O": {"largest_shift_A": 0.24, "mean_PBEsol_born_charge_along_a_b_c_e": [-3.21, -3.21, -2.9]}}, "framework's_bonds": {"ideal": 48, "lost": 0, "new": 0}, "valence_edge": {"over_the_mean_potential_at_the_oxygen_cores_eV": 122.07, "elements'_shares": {"O": 0.96}}, "conduction_edge": {"over_the_mean_potential_at_the_oxygen_cores_eV": 124.49, "elements'_shares": {"Ti": 0.95}}}, "changes": {"from": "Ruddlesden–Popper Sr₅Ti₄O₁₃, as a (001) film at 0% biaxial strain", "1000 over the static permittivity normal to the film": {"r²SCAN+rVV10": -6.9, "PBEsol": -6.9, "LDA": -6.5, "methods_agree_on_the_sign": "yes"}, "1000 over the mean static permittivity": {"r²SCAN+rVV10": 9.4, "PBEsol": 9.4, "LDA": 8.7, "methods_agree_on_the_sign": "yes"}, "the permittivity between fields of ±1 MV/cm normal to the film": {"r²SCAN+rVV10": 23.0, "PBEsol": 26.0, "LDA": 17.2, "methods_agree_on_the_sign": "yes"}, "the gap, in eV": {"r²SCAN+rVV10": 0.17, "PBEsol": 0.21, "LDA": 0.25, "HSE06": 0.19, "dielectric-dependent hybrid": 0.19, "methods_agree_on_the_sign": "yes"}}, "r²SCAN+rVV10_structure": {"cell_A": [[3.815, 3.815, 0.0], [3.815, -3.815, 0.0], [-1.907, -1.907, -18.225]], "fractional_positions": {"Sr": "0.2136 0.5000 0.4272; 0.1085 0.5000 0.2169; 0.0000 0.5000 0.0000; 0.7136 0.0000 0.4272; 0.2864 0.0000 0.5728; 0.6085 0.0000 0.2169; 0.3915 0.0000 0.7831; 0.5000 0.0000 0.0000; 0.7864 0.5000 0.5728; 0.8915 0.5000 0.7831", "Ti": "0.3362 0.5000 0.6724; 0.4455 0.5000 0.8911; 0.1638 0.0000 0.3276; 0.8362 0.0000 0.6724; 0.0545 0.0000 0.1089; 0.9455 0.0000 0.8911; 0.6638 0.5000 0.3276; 0.5545 0.5000 0.1089", "O": "0.0722 0.2647 0.6740; 0.1017 0.7647 0.6740; 0.2273 0.2183 0.8912; 0.1639 0.7183 0.8912; 0.2820 0.5000 0.5640; 0.3913 0.5000 0.7827; 0.4278 0.2353 0.3260; 0.5722 0.2353 0.6740; 0.2727 0.2817 0.1088; 0.7273 0.2817 0.8912; 0.2180 0.0000 0.4360; 0.7820 0.0000 0.5640; 0.1087 0.0000 0.2173; 0.8913 0.0000 0.7827; 0.0000 0.0000 0.0000; 0.3983 0.7353 0.3260; 0.6017 0.7353 0.6740; 0.3361 0.7817 0.1088; 0.6639 0.7817 0.8912; 0.8983 0.7647 0.3260; 0.9278 0.2647 0.3260; 0.8361 0.7183 0.1088; 0.7727 0.2183 0.1088; 0.7180 0.5000 0.4360; 0.6087 0.5000 0.2173; 0.5000 0.5000 0.0000"}}, "run_times": ["a search with the learned potential PET-MAD, 2 runs (44 atoms): 157 to 276 s each on 16 vCPUs (AMD EPYC).", "PBEsol relaxation in VASP, 7 runs (44 atoms): 771 to 1,420 s each on 32 vCPUs (AMD EPYC).", "PBEsol forces on displaced atoms in VASP, 20 runs (44 atoms): 1,064 to 4,051 s each on 32 vCPUs (AMD EPYC, Intel Xeon).", "r²SCAN+rVV10 relaxation in VASP, 2 runs (44 atoms): 3,288 to 5,275 s each on 32 vCPUs (AMD EPYC).", "PBEsol permittivity and Born charges by perturbation theory in VASP, 3 runs (44 atoms): 4,800 to 7,466 s each on 32 vCPUs (AMD EPYC, Intel Xeon).", "r²SCAN+rVV10 forces on displaced atoms in VASP, 20 runs (44 atoms): 833 to 2,172 s each on 32 vCPUs (AMD EPYC, Intel Xeon).", "r²SCAN+rVV10 relaxation under constant forces in VASP, 2 runs (44 atoms): 2,181 to 3,012 s each on 32 vCPUs (AMD EPYC).", "r²SCAN+rVV10 levels on a fine mesh in VASP (44 atoms): 432 s on 32 vCPUs (Intel Xeon).", "PBEsol relaxation under constant forces in VASP (44 atoms): 813 s on 32 vCPUs (Intel Xeon).", "PBEsol levels on a fine mesh in VASP, 3 runs (44 atoms): 328 to 681 s each on 32 vCPUs (AMD EPYC, Intel Xeon).", "LDA relaxation in VASP, 2 runs (44 atoms): 873 to 944 s each on 32 vCPUs (AMD EPYC, Intel Xeon).", "LDA forces on displaced atoms in VASP, 8 runs (44 atoms): 398 to 2,112 s each on 32 vCPUs (AMD EPYC, Intel Xeon).", "LDA permittivity and Born charges by perturbation theory in VASP (44 atoms): 4,332 s on 32 vCPUs (AMD EPYC).", "LDA relaxation under constant forces in VASP (44 atoms): 848 s on 32 vCPUs (AMD EPYC).", "LDA levels on a fine mesh in VASP (44 atoms): 236 s on 32 vCPUs (Intel Xeon).", "HSE06 single point in VASP, 2 runs (44 atoms): 2,258 to 2,619 s each on 32 vCPUs (AMD EPYC, Intel Xeon).", "dielectric-dependent hybrid single point in VASP (44 atoms): 2,828 s on 32 vCPUs (Intel Xeon)."]}